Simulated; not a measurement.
{"formula": "CdInNpBr6", "space_group": "P-31c", "property": "magnetic ground state among collinear orders", "method": {"name": "r²SCAN+U (U = 1 eV on Np)", "program": "dft", "known_error": "Our tests don't give its error for the magnetic order of a compound of Np or Pu, and it can choose the wrong order, or give one to a crystal that really has none."}, "notes": ["The moments are spins alone, and a site's is that within a sphere whose radius is about 0.4 of its atom's shortest bond.", "The values with spin–orbit coupling rest on a further run, with no atom moved and the spins started along c. All the others leave it out. A small change in an actinide's spin doesn't show that the coupling matters little.", "The moments on neptunium are the spins alone, without the orbital moment, which opposes the spin and is usually as large or larger. The real moments on neptunium, and their order, may be quite different, or they may vanish.", "With spin–orbit coupling a gap in r²SCAN+U is usually too narrow, so it needn't be nearer the real one than the gap without."], "caution": "Some of these results are doubtful; see the notes after them.", "structure": {"cell": {"a": 7.397, "c": 14.047}, "sites": [["Cd", "2c", "1/3", "2/3", 0.25], ["In", "2b", 0, 0, 0], ["Np", "2d", "2/3", "1/3", 0.25], ["Br", "12i", 0.0132, 0.3714, 0.1352]], "relaxed_in": "r²SCAN+U (U = 1 eV on Np)", "starting_structure": "a calculated one from the Alexandria database"}, "values": {"magnetic_order": "ferromagnetic", "kind_of_order_is_decided_in_this_method": false, "net_moment_μB_per_formula_unit": 4.0, "magnetisation_T": 0.14, "site_moments_μB": {"Np": 3.78}, "with_spin_orbit": {"sizes_of_spin_moments_μB": {"Np": 3.65}, "net_spin_moment_μB_per_formula_unit": 3.88}, "without_it_on_the_same_k_points": {"sizes_of_spin_moments_μB": {"Np": 3.78}, "net_spin_moment_μB_per_formula_unit": 4.0}, "list_of_orders": [{"order": "spins opposed in 2/3 of the Np–Np pairs at 7.40 Å and 1/3 at 8.22 Å", "energy_meV_per_magnetic_atom": -0.1}, {"order": "spins opposed in 2/3 of the Np–Np pairs at 7.40 Å and 2/3 at 8.22 Å", "energy_meV_per_magnetic_atom": -0.1}, {"order": "spins opposed in 2/3 of the Np–Np pairs at 7.40 Å and half at 8.22 Å", "energy_meV_per_magnetic_atom": 0.0}, {"order": "parallel spins", "energy_meV_per_magnetic_atom": 0}]}, "ground_state": {"method": "r²SCAN+U", "program": "dft", "energy_above_hull_meV_per_atom": 48}, "notes_on_the_results": {"notes": ["By their coarse meshes of k-points, the list's energies can be several meV off.", "The magnetic order is undecided, since the lowest states are too close to rank with confidence. One of them has opposed spins and no net moment, and the values are for another. The spins lie 7.4 Å or more apart and hardly couple, so they would be paramagnetic at all but the lowest temperatures.", "This is the lowest state found from six collinear starts. The list's distances and energies, per Np, are from rougher runs with fewer k-points, on the structure relaxed from parallel spins. The differences below zero are too small for those runs to tell, and the lowest had no final run. The gap depends on the order: in r²SCAN+U and on the same k-points, another state, with opposed spins and no net moment, has a gap that is 0.13 eV wider. The list leaves out further states, from 0.0 up.", "The electrons with a U may settle in several states, and this is the lowest that a search found in this cell."]}}